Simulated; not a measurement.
{"formula": "Ba3CaPdO6", "space_group": "R-3c", "property": "band gap", "method": {"name": "HSE06, without phonons or spin–orbit coupling, but for the values that name the coupling", "program": "dft", "known_error": "We have no test on such crystals, and in our tests on nine compounds of Pd, Pt or Ir without moments, none an oxide, fluoride or chloride, HSE06 missed the measured gap by 0.3 eV on average, either way."}, "notes": ["If this gap lies between the filled and the empty d levels of Pd, excitations within that shell can absorb light far below it."], "values": {"band_gap_eV": 3.51, "gap_type": "direct", "valence_top_at": "Γ", "conduction_bottom_at": "Γ", "least_direct_gap_eV": 3.51, "band_gap_with_spin_orbit_eV": 3.51}, "structure": {"cell": {"a": 10.237, "c": 11.727}, "sites": [["Ba", "18e", 0.3635, 0, 0.25], ["Ca", "6a", 0, 0, 0.25], ["Pd", "6b", 0, 0, 0], ["O", "36f", 0.0181, 0.1684, 0.3935]], "relaxed_in": "r²SCAN", "starting_structure": "a guess, made by putting other elements into another crystal's structure, and relaxing or resizing it with learned potentials"}, "ground_state": {"method": "r²SCAN", "program": "dft", "energy_above_hull_meV_per_atom": 0, "band_gap_eV": 2.18, "magnetic_order": "none"}, "notes_on_the_results": {"notes": ["Spin–orbit coupling doesn't change the gap in r²SCAN on this structure, and so is taken not to change HSE06's."]}, "run_times": {"this_property": ["HSE06 single point with band energies (22 atoms, 32 k-points, bands at 1 k-point): 30 s on 16 vCPUs (AMD EPYC).", "r²SCAN+SOC single point with band energies (22 atoms, 32 k-points, with a search for the band edges over many further k-points): 17 s on 16 vCPUs (AMD EPYC).", "Together these used 13 vCPU-minutes.", "Of these, the runs added for a study of the band edges with spin–orbit coupling (methods run: r²SCAN+SOC) used 4.5 vCPU-minutes.", "A calculation may also rest on runs that weren't added for it."]}}